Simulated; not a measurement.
{"formula": "AlVTe2O8", "space_group": "P2_1/c", "property": "an insulator's quasiparticle gap, as photoemission measures it", "method": {"name": "G₀W₀, starting from the crystal as relaxed in r²SCAN+rVV10", "program": "dft", "settings": {"start": "r²SCAN"}, "as_run": ["G₀W₀ from r²SCAN, by the DFT code, on the structure that r²SCAN+rVV10 relaxed in the DFT code, with the screening's full dependence on frequency and without spin–orbit coupling or phonons."], "by_quantity": ["band gap, least direct gap: G₀W₀ from r²SCAN"], "in_general": "One step of many-body perturbation theory corrects a starting functional's band edges for screened exchange and correlation. Excitons, phonons and spin–orbit coupling, which usually lower absorption edges, are left out. Started from r²SCAN it averaged 0.1 eV above 24 simple solids' measured gaps, and started from HSE06 0.3, scattering by 0.2. Those tests extrapolated the basis, where this calculation takes the DFT code's correction for it, and their errors needn't hold where compact d or f levels form a band edge. The DFT code calculates the quasiparticle levels. Our own scripts extrapolate them in k-points, apply the DFT code's correction for the incomplete basis, interpolate the corrections onto the crystal's denser bands, and for heavy atoms may estimate spin–orbit coupling from its effect in r²SCAN."}, "notes": ["G₀W₀ from r²SCAN, by the DFT code, on the structure that r²SCAN+rVV10 relaxed in the DFT code, with the screening's full dependence on frequency and without spin–orbit coupling or phonons."], "caution": "Some of these results are doubtful; see the notes after them.", "values": {"band_gap_by_G₀W₀_from_r²SCAN_in_eV": 4.47, "least_direct_gap_by_G₀W₀_from_r²SCAN_in_eV": 4.48, "excess_of_the_least_direct_gap_over_the_band_gap_by_G₀W₀_from_r²SCAN_in_eV": 0.02}, "structure": {"cell": {"a": 7.846, "b": 4.8, "c": 17.574, "beta": 113.23}, "sites": [["Al", "4e", 0.011, 0.2498, 0.1758], ["V", "4e", 0.2766, 0.2272, 0.4288], ["Te", "4e", 0.205, 0.6723, 0.0675], ["Te", "4e", 0.3339, 0.7373, 0.7796], ["O", "4e", 0.0332, 0.0798, 0.5796], ["O", "4e", 0.0989, 0.0449, 0.9008], ["O", "4e", 0.0991, 0.5689, 0.2501], ["O", "4e", 0.2226, 0.5675, 0.8624], ["O", "4e", 0.2342, 0.0769, 0.2148], ["O", "4e", 0.3335, 0.1094, 0.5336], ["O", "4e", 0.3738, 0.6116, 0.1795], ["O", "4e", 0.4522, 0.1234, 0.9196]], "relaxed_in": "r²SCAN+rVV10", "starting_structure": "a measured one from the Crystallography Open Database"}, "notes_on_the_results": {"notes": ["Band gap by G₀W₀: 4.47 eV, indirect, from a point near k = (0.41, 0, −0.51) to the zone-boundary point k = (0.5, 0, −0.5). At their nearest, the two edges' k-points lie 0.08 Å⁻¹ apart. The least direct gap is 4.48 eV, at the zone-boundary point k = (0.5, 0, −0.5). Other k-points, in another valley or along a flat band, lie so near an edge in energy that whether the gap is direct is too close to tell. Taken at face value, the valence band is 0.01 eV lower at a point near k = (0, 0.29, 0) than at a point near k = (0.41, 0, −0.51). In r²SCAN+rVV10 the valence-band top is at a point near k = (0, 0.29, 0), where G₀W₀'s band is too near its own top to tell which is higher. Here k is in the reciprocal axes of the conventional cell.", "In r²SCAN without rVV10, G₀W₀'s two edge states lie 2.95 eV apart. The quasiparticles' weights Z are 0.77 at the top and 0.75 at the bottom.", "Convergence: 12 k-points, with the screening and the empty bands cut off at 100 eV, give an unconverged 4.68 eV between the final edge states. Extrapolating the mesh, from 6 and 12 points, changes that by −0.02 eV. The DFT code's own correction for the incomplete basis, taken from two further runs on that finer mesh, one without it and one with it and with the program's own choice of bands and screening cutoff, changes those states' separation by −0.19 eV. An edge lies between the mesh's points, where the correction is interpolated. The numerical error is about ±0.25 eV, mostly from the basis. That error's share from the basis isn't measured for this crystal, but is taken as 40% of the correction, and at least 0.25 eV.", "The compact d levels of V converge very slowly with the basis in GW, so where they form a band edge, the gap rests on the DFT code's correction for that basis, and may be off by a few tenths of an eV. But its accuracy isn't established for V, where the error may be larger. Spin–orbit coupling changes r²SCAN's gap by under 0.02 eV."], "on_the_method": {"caveats": ["The compact d levels of V converge very slowly with the basis in GW, so where they form a band edge, the gap rests on the DFT code's correction for that basis, and may be off by a few tenths of an eV. But its accuracy isn't established for V, where the error may be larger.", "An edge lies between the mesh's points, where the correction is interpolated. The numerical error is about ±0.25 eV, mostly from the basis. That error's share from the basis isn't measured for this crystal, but is taken as 40% of the correction, and at least 0.25 eV."], "uncertainty_of_the_calculation": {"band gap": "0.25 eV"}}}, "run_times": {"this_calculation": ["G₀W₀@r²SCAN quasiparticle energies with their ground state (48 atoms, 6 k-points, 1,573 bands, 100 eV screening cutoff): 54 s on 16 vCPUs (AMD EPYC).", "G₀W₀@r²SCAN quasiparticle energies with their ground state (48 atoms, 12 k-points, 1,573 bands, 100 eV screening cutoff): 2.1 min on 60 vCPUs (AMD EPYC).", "G₀W₀@r²SCAN quasiparticle energies without the basis correction, with their ground state (48 atoms, 12 k-points, 1,573 bands, 100 eV screening cutoff): 83 s on 16 vCPUs (Intel Xeon).", "G₀W₀@r²SCAN quasiparticle energies with the basis correction, with their ground state (48 atoms, 12 k-points, 1,010 bands, 101 eV screening cutoff): 77 s on 16 vCPUs (Intel Xeon).", "r²SCAN+rVV10 single point with band energies, 2 runs (48 atoms, 18 k-points): 8 s (bands at 6 k-points) and 11 s (bands at 2 k-points) on 16 vCPUs (AMD EPYC).", "r²SCAN single point, 2 runs (48 atoms): 13 s (18 k-points) and 27 s (70 k-points) on 16 vCPUs (AMD EPYC).", "r²SCAN single point with band energies, 4 runs (48 atoms, 18 k-points): from 24 s (bands at 33 k-points) to 38 s (bands at 53 k-points) on 16 vCPUs, summing to 1.9 min.", "r²SCAN+SOC single point with band energies (48 atoms, 18 k-points, with a search for the band edges over many further k-points): 52 s on 16 vCPUs (AMD EPYC).", "Together these used 4.1 vCPU-hours."]}}